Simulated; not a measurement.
{"formula": "Zr4Ru5Sn", "space_group": "P4/mmm", "property": "relaxed structure and formation energy", "method": {"name": "r²SCAN", "program": "dft", "known_error": "On alloys and other crystals with few anions or none in our tests, it missed measured formation enthalpies by 0.05 eV per atom and volumes by 1.5% on average. Its competing phases and elements may have used any of our builds. Put on one zero, their energies agreed within 0.13 meV per atom in nine of ten, but about one magnetic run in fifty ended in another state."}, "notes": ["A learned potential took the relaxation's first steps, and DFT finished it. No distortion of lower symmetry was looked for, except any that an order of spins or orbitals brings, so the crystal may be unstable against one.", "The values with spin–orbit coupling rest on a further run, with no atom moved. All the others leave it out.", "The hull is built from a list of measured and predicted phases of these elements, in the same method. Most of those were relaxed by a learned potential and then loosely by DFT, which in a few left the potential's cell as it was.", "In our tests the cohesive energies of 22 transition metals missed by 0.4 eV per atom on average, and a compound carries its elements' errors in proportion.", "The states at the Fermi level are averaged over about 0.1 eV.", "A label such as Zr1 counts that element's sites, in the structure's order.", "The formation energy is relative to ω-Zr (lower in r²SCAN than its usual form), hcp Ru and grey Sn.", "Our list of phases has no other structure of this formula, so none was compared.", "r²SCAN puts grey tin, the reference for Sn, about 0.1 eV per atom too far below white tin, the metal (against the real difference in Mehl et al., arXiv:2010.07168). So a metal's formation energy can be about 0.1 eV too high for each Sn atom, as our fit to measured intermetallics also finds, with a wide scatter. That changes its energy above the hull only where elemental Sn is a competing phase."], "structure": {"cell": {"a": 3.26, "c": 16.122}, "sites": [["Zr", "2g", 0, 0, 0.1007], ["Zr", "2g", 0, 0, 0.3034], ["Ru", "1c", 0.5, 0.5, 0], ["Ru", "2h", 0.5, 0.5, 0.2019], ["Ru", "2h", 0.5, 0.5, 0.4022], ["Sn", "1b", 0, 0, 0.5]], "relaxed_in": "r²SCAN", "before_relaxation": {"source": "a calculated one from the Alexandria database", "space_group": "P4/mmm", "cell": {"a": 3.28, "c": 16.214}, "sites": [["Zr", "2g", 0, 0, 0.1008], ["Zr", "2g", 0, 0, 0.3033], ["Ru", "1c", 0.5, 0.5, 0], ["Ru", "2h", 0.5, 0.5, 0.2017], ["Ru", "2h", 0.5, 0.5, 0.402], ["Sn", "1b", 0, 0, 0.5]]}}, "values": {"formation_energy_eV_per_atom": -0.623, "energy_above_hull_meV_per_atom": 71, "cohesive_energy_eV_per_atom": 6.37, "band_gap_eV": 0.0, "states_at_fermi_level_per_eV_per_atom": 0.19, "unenhanced_sommerfeld_coefficient_mJ_per_K2_per_mol_of_atoms": 0.44, "density_g_per_cm3": 9.58, "volume_Å3_per_atom": 17.14, "magnetic_order": "none", "formation_energy_with_spin_orbit_eV_per_atom": -0.622, "band_gap_with_spin_orbit_eV": 0.0, "states_at_fermi_level_with_spin_orbit_per_eV_per_atom": 0.19, "dimensions_of_bonding": 3, "is_polar": false, "nearest_neighbours_Å": {"Ru–Sn": 2.79, "Zr–Ru": 2.8}, "neighbours": {"Zr1": "8 Ru at 2.82 Å and 6 Zr (1 at 3.25, 4 at 3.26 and 1 at 3.27 Å)", "Zr2": "8 Ru (4 at 2.80 and 4 at 2.83 Å), 1 Sn at 3.17 Å and 5 Zr (4 at 3.26 and 1 at 3.27 Å)", "Ru1": "8 Zr at 2.82 Å and 6 Ru at 3.26 Å", "Ru2": "8 Zr (4 at 2.82 and 4 at 2.83 Å) and 6 Ru (1 at 3.23 and 5 at 3.26 Å)", "Ru3": "4 Sn at 2.79 Å, 4 Zr at 2.80 Å and 6 Ru (1 at 3.15, 1 at 3.23 and 4 at 3.26 Å)", "Sn": "8 Ru at 2.79 Å, 2 Zr at 3.17 Å and 4 Sn at 3.26 Å"}, "lowest_mixture_of_other_formulas": [{"formula": "ZrRu", "space_group": "Pm-3m", "share_of_atoms": 0.6, "formation_energy_eV_per_atom": -0.72, "structure_is_from": "the Materials Project"}, {"formula": "Ru2ZrSn", "space_group": "Fm-3m", "share_of_atoms": 0.4, "formation_energy_eV_per_atom": -0.655, "structure_is_from": "the Materials Project"}], "energy_above_that_mixture_meV_per_atom": 71}, "notes_on_the_results": {"notes": ["No lower state came from starting with parallel spins.", "Its electrons could fill whole bands, but these overlap the next by at least 0.90 eV."]}, "run_times": {"relaxation_and_ground_state": ["The learned potential PET-MAD, first guess at the structure, which DFT may not use (10 atoms): 13 s on 4 vCPUs (AMD EPYC).", "r²SCAN single point, 5 runs (10 atoms): from 8 s (256 k-points, light settings) to 15 s (256 k-points, spin-polarised, light settings) on 4 vCPUs (AMD EPYC), summing to 63 s.", "r²SCAN relaxation (10 atoms, 256 k-points, 5 steps): 7 s on 16 vCPUs (AMD EPYC).", "r²SCAN single point with band energies (10 atoms, 288 k-points, bands at 141 k-points): 9 s on 16 vCPUs (Intel Xeon).", "r²SCAN single point with density of states (10 atoms, 100 k-points, 800-point k-mesh for the density of states): 15 s on 4 vCPUs (AMD EPYC).", "r²SCAN+SOC single point with density of states (10 atoms, 100 k-points, 800-point k-mesh for the density of states): 15 s on 16 vCPUs (AMD EPYC).", "Together these used 14 vCPU-minutes."]}}